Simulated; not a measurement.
{"formula": "Y12Co6Zn", "space_group": "Im-3", "property": "relaxed structure and formation energy", "method": {"name": "r²SCAN", "program": "dft", "known_error": "On magnetic metals in our tests, it missed measured formation enthalpies by 0.08 eV per atom and volumes by 2% on average. Its competing phases and elements may have used any of our builds. Put on one zero, their energies agreed within 0.13 meV per atom in nine of ten, but about one magnetic run in fifty ended in another state."}, "notes": ["A learned potential took the relaxation's first steps, and DFT finished it. No distortion of lower symmetry was looked for, except any that an order of spins or orbitals brings, so the crystal may be unstable against one.", "The hull is built from a list of measured and predicted phases of these elements, in the same method. Most of those were relaxed by a learned potential and then loosely by DFT, which in a few left the potential's cell as it was.", "In our tests the cohesive energies of 22 transition metals missed by 0.4 eV per atom on average, and a compound carries its elements' errors in proportion.", "The states at the Fermi level are averaged over about 0.1 eV.", "The formation energy is relative to hcp Y (ferromagnetic in r²SCAN, unlike the real metal; the moments lower that metal by about 40 meV per Y atom), ferromagnetic fcc Co (lower in r²SCAN than its usual form) and hcp Zn.", "Our list of phases has no other structure of this formula, so none was compared.", "r²SCAN puts the magnetic metals Cr, Fe and Co too low in energy beside many of their compounds, so one that has been made can seem unstable, most of all where that element is among its competing phases. In our tests, the formation energies of CoSb, Co₂P, Zr₂Co, HfCo₂, FeGe, FeSi and Cr₃Si lay about 0.1 to 0.2 eV per atom above measured ones, but those of Pt's alloys with Cr or Fe (CrPt₃, FePt, FePt₃ and Fe₃Pt) lay about as far below.", "r²SCAN can give a metal moments that are too large, or that the real one lacks, and can choose the wrong order."], "values": {"formation_energy_eV_per_atom": -0.076, "energy_above_hull_meV_per_atom": 40, "cohesive_energy_eV_per_atom": 4.25, "band_gap_eV": 0.0, "states_at_fermi_level_per_eV_per_atom": 0.99, "unenhanced_sommerfeld_coefficient_mJ_per_K2_per_mol_of_atoms": 2.34, "density_g_per_cm3": 5.42, "volume_Å3_per_atom": 23.97, "magnetic_order": "ferrimagnetic", "kind_of_order_is_decided_in_this_method": true, "net_moment_μB_per_formula_unit": 0.97, "dimensions_of_bonding": 3, "is_polar": false, "nearest_neighbours_Å": {"Co–Co": 2.17, "Y–Co": 2.72, "Y–Zn": 3.45}, "neighbours": {"Y": "4 Co (1 at 2.72, 2 at 2.89 and 1 at 3.51 Å), 1 Zn at 3.45 Å and 9 Y (4 at 3.57, 4 at 3.61 and 1 at 3.70 Å)", "Co": "1 Co at 2.17 Å and 8 Y (2 at 2.72, 4 at 2.89 and 2 at 3.51 Å)", "Zn": "12 Y at 3.45 Å [icosahedron]"}, "lowest_mixture_of_other_formulas": [{"formula": "YCo", "space_group": "R-3m", "share_of_atoms": 0.632, "formation_energy_eV_per_atom": -0.116, "structure_is_from": "the Materials Project"}, {"formula": "Y", "share_of_atoms": 0.21}, {"formula": "Y2Zn", "space_group": "Pnma", "share_of_atoms": 0.158, "formation_energy_eV_per_atom": -0.273, "structure_is_from": "OQMD"}], "energy_above_that_mixture_meV_per_atom": 40}, "structure": {"cell": {"a": 9.694}, "sites": [["Y", "24g", 0, 0.1906, 0.3006], ["Co", "12e", 0.1119, 0, 0.5], ["Zn", "2a", 0, 0, 0]], "relaxed_in": "r²SCAN", "before_relaxation": {"source": "a calculated one from the Alexandria database", "space_group": "Im-3", "cell": {"a": 9.661}, "sites": [["Y", "24g", 0, 0.1938, 0.3012], ["Co", "12e", 0.1127, 0, 0.5], ["Zn", "2a", 0, 0, 0]]}}, "notes_on_the_results": {"notes": ["The relaxed crystal is itself among the listed phases, one from Alexandria."]}, "run_times": {"relaxation_and_ground_state": ["The learned potential PET-OMat, first guess at the structure, which DFT may not use (19 atoms): 10 s on 4 vCPUs (AMD EPYC).", "r²SCAN single point, 2 runs (19 atoms): 16 s (5×5×5 k-mesh, light settings) and 24 s (3×3×3 k-mesh, spin-polarised) on 4 vCPUs (AMD EPYC).", "r²SCAN single point, 11 runs (spin-polarised): from 11 s (19 atoms, 5×5×5 k-mesh, light settings) to 95 s (38 atoms, 64 k-points, light settings) on 16 vCPUs (AMD EPYC), summing to 6.7 min.", "r²SCAN relaxation, 4 runs (5 steps): from 13 s (19 atoms, 5×5×5 k-mesh) to 5.3 min (38 atoms, 48 k-points, spin-polarised) on 16 vCPUs (AMD EPYC), summing to 7.1 min.", "r²SCAN single point with band energies, 3 runs (19 atoms, 6×6×6 k-mesh, spin-polarised): from 32 s (bands at 35 k-points) to 42 s (bands at 40 k-points) on 16 vCPUs (AMD EPYC), summing to 1.8 min.", "Together these used 4.2 vCPU-hours."]}}